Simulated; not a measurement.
{"formula": "Zr5Ru", "space_group": "P4/mmm", "property": "relaxed structure and formation energy", "method": {"name": "r²SCAN", "program": "dft", "known_error": "On alloys and other crystals with few anions or none in our tests, it missed measured formation enthalpies by 0.05 eV per atom and volumes by 1.5% on average. Its competing phases and elements may have used any of our builds. Put on one zero, their energies agreed within 0.13 meV per atom in nine of ten, but about one magnetic run in fifty ended in another state."}, "notes": ["A learned potential took the relaxation's first steps, and DFT finished it. No distortion of lower symmetry was looked for, except any that an order of spins or orbitals brings, so the crystal may be unstable against one.", "The hull is built from a list of measured and predicted phases of these elements, in the same method. Most of those were relaxed by a learned potential and then loosely by DFT, which in a few left the potential's cell as it was.", "In our tests the cohesive energies of 22 transition metals missed by 0.4 eV per atom on average, and a compound carries its elements' errors in proportion.", "The states at the Fermi level are averaged over about 0.1 eV.", "A label such as Zr1 counts that element's sites, in the structure's order.", "The formation energy is relative to ω-Zr (lower in r²SCAN than its usual form) and hcp Ru.", "Our list of phases has no other structure of this formula, so none was compared."], "values": {"formation_energy_eV_per_atom": -0.195, "energy_above_hull_meV_per_atom": 45, "cohesive_energy_eV_per_atom": 5.99, "band_gap_eV": 0.0, "states_at_fermi_level_per_eV_per_atom": 0.94, "unenhanced_sommerfeld_coefficient_mJ_per_K2_per_mol_of_atoms": 2.23, "density_g_per_cm3": 7.26, "volume_Å3_per_atom": 21.25, "magnetic_order": "none", "dimensions_of_bonding": 3, "is_polar": false, "nearest_neighbours_Å": {"Zr–Ru": 2.82, "Zr–Zr": 3.15}, "neighbours": {"Zr1": "12 Zr (8 at 3.20 and 4 at 3.27 Å) [cuboctahedron]", "Zr2": "4 Ru at 2.82 Å and 9 Zr (4 at 3.15, 1 at 3.24 and 4 at 3.27 Å)", "Zr3": "12 Zr (4 at 3.15, 4 at 3.20 and 4 at 3.27 Å) [cuboctahedron]", "Ru": "8 Zr at 2.82 Å and 4 Ru at 3.27 Å"}, "lowest_mixture_of_other_formulas": [{"formula": "Zr", "share_of_atoms": 0.667}, {"formula": "ZrRu", "space_group": "Pm-3m", "share_of_atoms": 0.333, "formation_energy_eV_per_atom": -0.72, "structure_is_from": "the Materials Project"}], "energy_above_that_mixture_meV_per_atom": 45}, "structure": {"cell": {"a": 3.266, "c": 11.952}, "sites": [["Zr", "1a", 0, 0, 0], ["Zr", "2g", 0, 0, 0.3646], ["Zr", "2h", 0.5, 0.5, 0.1856], ["Ru", "1d", 0.5, 0.5, 0.5]], "relaxed_in": "r²SCAN", "before_relaxation": {"source": "a calculated one from the Alexandria database", "space_group": "P4/mmm", "cell": {"a": 3.275, "c": 11.913}, "sites": [["Zr", "1a", 0, 0, 0], ["Zr", "2g", 0, 0, 0.3632], ["Zr", "2h", 0.5, 0.5, 0.1842], ["Ru", "1d", 0.5, 0.5, 0.5]]}}, "notes_on_the_results": {"notes": ["The relaxed crystal is itself among the listed phases, one from Alexandria.", "No lower state came from starting with parallel or opposed spins."]}, "run_times": {"relaxation_and_ground_state": ["The learned potential PET-MAD, first guess at the structure, which DFT may not use (6 atoms): 9 s on 4 vCPUs (Intel Xeon).", "r²SCAN single point, 19 runs: from 4 s (6 atoms, 256 k-points, light settings) to 33 s (12 atoms, 128 k-points, spin-polarised, light settings) on 4 vCPUs, summing to 4.5 min.", "r²SCAN relaxation (6 atoms, 288 k-points, 5 steps): 11 s on 4 vCPUs (AMD EPYC).", "r²SCAN relaxation (6 atoms, 726 k-points, 4 steps): 11 s on 16 vCPUs (Intel Xeon).", "r²SCAN single point with band energies (6 atoms, 392 k-points, bands at 164 k-points): 14 s on 4 vCPUs (AMD EPYC).", "Together these used 23 vCPU-minutes."]}}